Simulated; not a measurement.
{"formula": "Li2ZnGe", "space_group": "F-43m", "property": "relaxed structure and ground state", "method": {"name": "PBE", "program": "dft", "in_general": "The crystal is relaxed with density functional theory in a plane-wave PAW code, using PBE, a GGA functional, with spin. DFT starts from a learned potential's guess (PET-MAD or PET-OMat) where that lies near the starting structure, and from the starting structure too where the guess goes far. A few collinear magnetic orders are tried wherever a moment survives, and the relaxation keeps the starting symmetry unless such an order lowers it. All this is at 0 K, for perfectly ordered crystals, without zero-point energy, spin–orbit coupling, a Hubbard U or long-range dispersion forces."}, "values": {"volume_Å3_per_atom": 14.66, "density_g_per_cm3": 4.3, "formation_energy_eV_per_atom": -0.331, "band_gap_eV": 0.0, "magnetic_order": "none"}, "structure": {"cell": {"a": 6.167}, "sites": [["Li", "4a", 0, 0, 0], ["Li", "4c", 0.25, 0.25, 0.25], ["Zn", "4b", 0.5, 0.5, 0.5], ["Ge", "4d", 0.75, 0.75, 0.75]], "relaxed_in": "PBE", "starting_structure": "a measured one from the Crystallography Open Database", "before_relaxation": {"space_group": "F-43m", "cell": {"a": 6.114}, "sites": [["Li", "4a", 0, 0, 0], ["Li", "4c", 0.25, 0.25, 0.25], ["Zn", "4b", 0.5, 0.5, 0.5], ["Ge", "4d", 0.75, 0.75, 0.75]]}}, "measured": ["Measured at an unlisted temperature: a = 6.114 Å (Solid State Sciences 8, 208, 2006; COD 1528672). The relaxed volume is 2.6% larger."], "notes_on_the_results": {"notes": ["Relaxed Li₂ZnGe: space group F-43m, 4 atoms in the primitive cell, 14.66 Å³ per atom, 4.30 g/cm³", "Neighbours: Li1 has 4 Li at 2.67 Å, 4 Ge at 2.67 Å and 6 Zn at 3.08 Å. Li2 has 4 Zn at 2.67 Å, 4 Li at 2.67 Å and 6 Ge at 3.08 Å. Zn has 10 Li (4 at 2.67 and 6 at 3.08 Å) and 4 Ge at 2.67 Å. Ge has 10 Li (4 at 2.67 and 6 at 3.08 Å) and 4 Zn at 2.67 Å.", "Formation energy: −0.331 eV per atom, from bcc Li (space group Im-3m), hcp Zn (space group P6_3/mmc) and Ge (space group Fd-3m).", "Magnetism: no moments survive from a start with parallel spins.", "Band gap (PBE): none, as the valence and conduction bands overlap, by at least 0.03 eV. The density of states at the Fermi level, averaged over about 0.1 eV, is 0.03 per eV per atom."]}, "run_times": {"this_calculation": ["PBE single point, 3 runs (4 atoms): from 2 s (8×8×8 k-mesh, light settings) to 3 s (8×8×8 k-mesh, spin-polarised, light settings) on 4 vCPUs (AMD EPYC), summing to 8 s.", "PBE relaxation, 2 runs (4 atoms): 3 s (9×9×9 k-mesh, 5 steps) and 6 s (15×15×15 k-mesh, 4 steps) on 4 vCPUs (AMD EPYC).", "PBE single point with band energies, 4 runs (4 atoms, 9×9×9 k-mesh): from 3 s (bands at 132 k-points) to 5 s (bands at 376 k-points) on 4 vCPUs (AMD EPYC), summing to 14 s.", "Together these used 2.1 vCPU-minutes."]}}